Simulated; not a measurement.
{"formula": "YRh2Ga3", "space_group": "Cmcm", "property": "orbital make-up of the electronic states", "method": {"name": "r²SCAN, with Löwdin's projections of the states", "program": "our DFT code", "known_error": "In our tests on 61 crystals, our DFT code and VASP agreed within 0.05 eV on a centre and 1 point on a share nine times in ten, but another choice of orbitals often changes a share by 10 to 60% of itself, and typically moves a centre by 0.1 eV, or by 0.3 for an early metal's d and 0.7 for a metal's p."}, "notes": ["Our DFT code projects the states on free atoms' orbitals, made orthogonal by Löwdin's method, and our own script averages over energy, so counts and shares are approximate.", "A shell's centre is the mean energy of the middle 80% of its filled states, over all its element's atoms, and its marks are the means around their 10% and 90% points. Its count includes its share of the bonds, so a formally empty shell has one too.", "Energies are from the Fermi level, and states are counted down to −12 eV, or −17 for Y 4d, Ga 4s and Ga 4p. A shell may have gaps between its marks, so its centre is a mean and needn't be a level. Weight in a distant band can pull a mark far out, and the centre too.", "Densities of states are of both spins, and are converged to about 5%, except beside narrow peaks and in dips. Those at the Fermi level are averaged over about 0.1 eV, so beside a steep edge they take in its tail.", "The rest of the states lies in shells that aren't named, such as most elements' outer s, or in no orbital, as between the atoms. Most metals' empty p shells aren't projected on, so their neighbours' counts and shares take in part of that weight.", "The d shell of Y is wide enough to take in part of the neighbours' states, so its weight in the filled states and at the Fermi level can be too high."], "structure": {"cell": {"a": 9.279, "b": 7.853, "c": 5.65}, "sites": [["Y", "4c", 0, 0.1424, 0.25], ["Rh", "8e", 0.278, 0, 0], ["Ga", "4c", 0, 0.5214, 0.25], ["Ga", "8g", 0.1663, 0.7797, 0.25]], "relaxed_in": "r²SCAN", "starting_structure": "a calculated one from the Alexandria database"}, "values": {"filled_shells": {"Y 4d": {"electrons_per_atom": 1.9, "centre_eV": -2.53, "lower_mark_eV": -6.8, "upper_mark_eV": -0.5}, "Rh 4d": {"electrons_per_atom": 8.4, "centre_eV": -2.85, "lower_mark_eV": -4.9, "upper_mark_eV": -1.3}, "Ga 4s": {"electrons_per_atom": 1.1, "centre_eV": -7.14, "lower_mark_eV": -9.7, "upper_mark_eV": -3.1}, "Ga 4p": {"electrons_per_atom": 2.1, "centre_eV": -3.58, "lower_mark_eV": -7.7, "upper_mark_eV": -0.8}}, "states_at_the_fermi_level_per_eV_per_atom": 0.36, "mean_states_per_eV_per_atom_in_ranges_from_the_fermi_level": {"−1.5 to 0 eV": 0.49, "−0.3 to 0 eV": 0.33, "0 to 0.3 eV": 0.38, "0 to 1.5 eV": 0.46}, "shares_at_the_fermi_level_percent": {"Rh 4d": 36, "Ga 4p": 31, "Y 4d": 22, "Ga 4s": 4, "the rest": 6}, "states_at_the_fermi_level_per_eV_per_atom_of_its_element": {"Y 4d": 0.49, "Rh 4d": 0.39, "Ga 4s": 0.032, "Ga 4p": 0.23}}, "ground_state": {"method": "r²SCAN", "program": "our DFT code", "energy_above_hull_meV_per_atom": 46, "magnetic_order": "none"}, "notes_on_the_results": {"notes": ["Within 1.5 eV of the Fermi level the density of states, per eV and atom and averaged over about 0.1 eV, is highest (0.94) at the lower end of that range. Within 1.5 eV of the Fermi level it is lowest (0.33) at −0.20 eV."]}, "run_times": {"this_property": ["Our DFT code, r²SCAN single point with density of states (12 atoms, 252 k-points, 1,452-point k-mesh for the density of states): 47 s on 16 vCPUs (Intel Xeon)."]}}